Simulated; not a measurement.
{"formula": "ThNiAs", "space_group": "I4_1md", "property": "orbital make-up of the electronic states", "method": {"name": "r²SCAN, with Löwdin's projections of the states", "program": "our DFT code", "known_error": "In our tests on 61 crystals, our DFT code and VASP agreed within 0.05 eV on a centre and 1 point on a share nine times in ten, but another choice of orbitals often changes a share by 10 to 60% of itself, and typically moves a centre by 0.1 eV, or by 0.3 for an early metal's d and 0.7 for a metal's p."}, "notes": ["Our DFT code projects the states on free atoms' orbitals, made orthogonal by Löwdin's method, and our own script averages over energy, so counts and shares are approximate.", "A shell's centre is the mean energy of the middle 80% of its filled states, over all its element's atoms, and its marks are the means around their 10% and 90% points. Its count includes its share of the bonds, so a formally empty shell has one too.", "Energies are from the Fermi level, and states are counted down to −12 eV, or −17 for Th 6d, As 4s and As 4p. A shell may have gaps between its marks, so its centre is a mean and needn't be a level. Weight in a distant band can pull a mark far out, and the centre too.", "Densities of states are of both spins, and are converged to about 5%, except beside narrow peaks and in dips. Those at the Fermi level are averaged over about 0.1 eV, so beside a steep edge they take in its tail.", "The rest of the states lies in shells that aren't named, such as most elements' outer s, or in no orbital, as between the atoms. Most metals' empty p shells aren't projected on, so their neighbours' counts and shares take in part of that weight.", "The d shell of Th is wide enough to take in part of the neighbours' states, so its weight in the filled states and at the Fermi level can be too high.", "The f shell of Th is empty in the free atom, so its count is mixed in from other states, and its weight in the filled states and at the Fermi level depends much on the projection.", "These states are calculated without spin–orbit coupling, which would split Th 5f and Th 6d."], "values": {"filled_shells": {"Th 6d": {"electrons_per_atom": 2.8, "centre_eV": -2.85, "lower_mark_eV": null, "upper_mark_eV": -0.4}, "Th 5f": {"electrons_per_atom": 0.6, "centre_eV": -2.01, "lower_mark_eV": -5.1, "upper_mark_eV": -0.3}, "Ni 3d": {"electrons_per_atom": 8.9, "centre_eV": -2.14, "lower_mark_eV": -3.7, "upper_mark_eV": -1.2}, "As 4s": {"electrons_per_atom": 1.4, "centre_eV": -11.76, "lower_mark_eV": -12.1, "upper_mark_eV": -9.5}, "As 4p": {"electrons_per_atom": 3.7, "centre_eV": -4.0, "lower_mark_eV": -5.7, "upper_mark_eV": -1.4}}, "states_at_the_fermi_level_per_eV_per_atom": 0.67, "mean_states_per_eV_per_atom_in_ranges_from_the_fermi_level": {"−1.5 to 0 eV": 0.73, "−0.3 to 0 eV": 0.57, "0 to 0.3 eV": 0.61, "0 to 1.5 eV": 0.59}, "shares_at_the_fermi_level_percent": {"Th 6d": 52, "Ni 3d": 21, "Th 5f": 10, "As 4p": 6, "As 4s": 1, "the rest": 11}, "states_at_the_fermi_level_per_eV_per_atom_of_its_element": {"Th 6d": 1.04, "Th 5f": 0.2, "Ni 3d": 0.42, "As 4s": 0.014, "As 4p": 0.11}}, "structure": {"cell": {"a": 4.083, "c": 14.153}, "sites": [["Th", "4a", 0, 0, 0], ["Ni", "4a", 0, 0, 0.4148], ["As", "4a", 0, 0, 0.5823]], "relaxed_in": "r²SCAN", "starting_structure": "a calculated one from the Open Quantum Materials Database"}, "ground_state": {"method": "r²SCAN", "program": "our DFT code", "energy_above_hull_meV_per_atom": 0, "magnetic_order": "none"}, "notes_on_the_results": {"notes": ["Part of Th 6d lies far down, among the s bands, which pull its lower mark down to −8.2 eV, so that isn't given as a value.", "Within 1.5 eV of the Fermi level the density of states, per eV and atom and averaged over about 0.1 eV, is highest (1.16) at the upper end of that range. Within 1.5 eV of the Fermi level it is lowest (0.11) at +0.70 eV."]}, "run_times": {"this_property": ["Our DFT code, r²SCAN single point with density of states (6 atoms, 9×9×9 k-mesh, 17×17×17 k-mesh for the density of states): 40 s on 16 vCPUs (Intel Xeon)."]}}